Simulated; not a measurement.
{"formula": "Ni6Cu3Al", "space_group": "P2_1/m", "property": "plasma frequency and Fermi velocity", "method": {"name": "r²SCAN", "program": "The DFT code and BoltzTraP2 26.3.1", "known_error": "In our tests on 28 metals, its plasma frequencies missed the measured ones by 13% in the median and were mostly too high, most of all in the magnets Fe and FeSn, at 1.7 and 2.6 times the measured."}, "notes": ["BoltzTraP2 interpolated the bands from 5125 irreducible k-points. The sums over the Fermi surface are at 300 K, without spin–orbit coupling. The plasma frequency is Drude's, unscreened. All electrons are taken to have one mean free path λ, which isn't calculated. Correlations that make electrons heavier are left out.", "These are the figures of the magnetic order that is given, and can change much with that order.", "The remaining notes are on the crystal's structure and ground state.", "r²SCAN can give a metal moments that are too large, or that the real one lacks, and can choose the wrong order."], "caution": "The crystal's structure or ground state is in some doubt; see the notes after the results.", "values": {"plasma_frequency_eV": 4.11, "rms_fermi_velocity_1e5_m_per_s": 3.02, "resistivity_times_mean_free_path_1e-16_ohm_m2": 12.0, "lowest_plasma_frequency_eV": 3.74, "highest_plasma_frequency_eV": 4.35, "resistivity_times_mean_free_path_along_best_axis_1e-16_ohm_m2": 10.1, "resistivity_times_mean_free_path_along_worst_axis_1e-16_ohm_m2": 13.6, "spin_polarisation_of_current_percent": 63}, "structure": {"cell": {"a": 7.719, "b": 3.579, "c": 7.945, "beta": 92.16}, "sites": [["Ni", "2e", 0.0469, 0.25, 0.4031], ["Ni", "2e", 0.1566, 0.25, 0.6948], ["Ni", "2e", 0.2445, 0.25, 0.9979], ["Ni", "2e", 0.4497, 0.25, 0.5996], ["Ni", "2e", 0.6461, 0.25, 0.2034], ["Ni", "2e", 0.8584, 0.25, 0.8032], ["Cu", "2e", 0.3456, 0.25, 0.299], ["Cu", "2e", 0.5529, 0.25, 0.9009], ["Cu", "2e", 0.7492, 0.25, 0.5024], ["Al", "2e", 0.9414, 0.25, 0.1125]], "relaxed_in": "r²SCAN", "starting_structure": "a calculated one from the Alexandria database"}, "ground_state": {"method": "r²SCAN", "program": "dft", "energy_above_hull_meV_per_atom": 68, "magnetic_order": "ferromagnetic", "kind_of_order_is_decided_in_this_method": false}, "notes_on_the_results": {"notes": ["The plasma frequency is 4.35 eV along b, 4.21 at 18° from [101] and 3.74 at 17° from [10−1], with a root mean square of 4.11.", "The resistivity times λ is 10.1 × 10⁻¹⁶ Ω m² along b, 12.8 at 6° from the normal to the ab plane and 13.6 at 6° from a, with a harmonic mean of 12.0.", "The mean plasma frequency is 3.72 eV for the majority spin and 1.76 eV for the minority spin, which add in squares. In these sums the two spins have 0.17 and 0.60 states per eV and atom, with root-mean-square velocities of 5.81 and 1.46 × 10⁵ m/s. With one relaxation time, the current's spin polarisation is 63%, in favour of the majority spin.", "The remaining notes are on the crystal's structure and ground state.", "The magnetic order is undecided, since the lowest states are too close to rank with confidence."]}, "run_times": {"this_property": ["r²SCAN single point with band energies, 47 runs (20 atoms, 440 k-points, spin-polarised): from 96 s (bands at 172 k-points) to 4.1 min (bands at 223 k-points) on 16 vCPUs (Intel Xeon), summing to 2.0 h.", "BoltzTraP2, band interpolation and Boltzmann transport, 4 runs (20 atoms): from 10 s (28 bands, 96 irreducible k-points) to 27 s (29 bands, 1,898 irreducible k-points) on 4 vCPUs (AMD EPYC), summing to 68 s.", "BoltzTraP2, band interpolation and Boltzmann transport (20 atoms, 29 bands, 5,125 irreducible k-points): 70 s on 32 vCPUs (AMD EPYC).", "Together these used 33 vCPU-hours."]}}